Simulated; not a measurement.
{"formula": "Ag2RuO2F4", "space_group": "C2/m", "property": "spin–orbit splittings at the band edges", "method": {"name": "r²SCAN with spin–orbit coupling", "program": "dft", "known_error": "In our tests on 11 semiconductors with no atom heavier than tellurium, r²SCAN's split-off energies were typically 5% under the measured ones (in Carrier and Wei, arXiv:cond-mat/0403409), while its gaps are usually too narrow, and its spin splittings have had only one test against measurement (Sakano et al., arXiv:1205.3005)."}, "notes": ["The bands, and so the gap, were made self-consistent with spin–orbit coupling, with no atom moved.", "The crystal has an inversion, which with time reversal keeps every level twofold, so no band's spins are split.", "Coordinates of k are in the reciprocal axes of the conventional cell.", "The remaining notes are on the crystal's structure and ground state.", "r²SCAN+rVV10 puts Cu's and Ag's filled d levels too high, so such a compound's gap is typically 1 to 2 eV too narrow, and can close."], "values": {"r²SCAN_gap_without_the_coupling_eV": 0.9, "r²SCAN_gap_with_the_coupling_eV": 0.89, "valence_top_at": "near k = (0.38, 0.42, −0.27)", "conduction_bottom_at": "Γ", "valence_spin_splitting_meV": 0, "valence_spin_splitting_coefficient_α_eV_Å": 0, "conduction_spin_splitting_meV": 0, "conduction_spin_splitting_coefficient_α_eV_Å": 0}, "structure": {"cell": {"a": 9.376, "b": 5.679, "c": 5.344, "beta": 120.64}, "sites": [["Ag", "4i", 0.2743, 0, 0.7592], ["Ru", "2a", 0, 0, 0], ["O", "4i", 0.1954, 0, 0.3129], ["F", "8j", 0.0737, 0.2443, 0.8294]], "relaxed_in": "r²SCAN+rVV10", "starting_structure": "a calculated one from the Alexandria database"}, "ground_state": {"method": "r²SCAN+rVV10", "program": "dft", "energy_above_hull_meV_per_atom": 48, "magnetic_order": "none"}, "notes_on_the_results": {"notes": ["Without the coupling, neither edge is a threefold level that lies clear of the other bands, so no split-off energy is given."]}, "run_times": {"this_property": ["r²SCAN single point, 2 runs (9 atoms): 8 s (75 k-points) and 23 s (336 k-points) on 4 vCPUs (AMD EPYC).", "r²SCAN single point with band energies (9 atoms, 180 k-points, bands at 283 k-points): 13 s on 16 vCPUs (AMD EPYC).", "r²SCAN single point with band energies, 2 runs (9 atoms, 180 k-points): 14 s (bands at 34 k-points) and 16 s (bands at 39 k-points) on 4 vCPUs (AMD EPYC).", "r²SCAN+SOC single point with band energies (9 atoms, 5×5×5 k-mesh, with a search for the band edges over many further k-points): 9 s on 16 vCPUs (AMD EPYC).", "Together these used 9.9 vCPU-minutes."]}}